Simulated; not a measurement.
{"formula": "Rb2Co3F8", "space_group": "C2/m", "property": "refractive index and optical absorption", "method": {"name": "r²SCAN+U by independent particles, moved to HSE06's gap, without excitons, local fields, phonons or spin–orbit coupling", "program": "dft", "known_error": "We have no test on magnets, and in our tests on 54 other crystals with direct gaps over 1.2 eV, it missed the refractive index measured below the gap by 3% on average."}, "notes": ["In a magnet one shift for all transitions is crude, and those within an ion's own shell, which colour many such crystals, are missing.", "The onsets share the error of HSE06's gap. In our tests on 44 magnetic insulators of 3d metals, HSE06 missed the measured gap, mostly an edge of absorption, by 0.7 eV on average, and was usually too wide.", "Coordinates of k are in the reciprocal axes of the conventional cell.", "The remaining notes are on the crystal's structure and ground state.", "In our tests on five chlorides and bromides, the gap in r²SCAN with a U was up to 1.5 eV too narrow. We have tested no fluoride, whose gap may be several eV too narrow.", "r²SCAN+U can choose the wrong magnetic order, or give one to a crystal that really has none."], "caution": "Some of these results are doubtful; see the notes after them.", "values": {"refractive_index_at_long_wavelengths": 1.45, "electronic_permittivity": 2.11, "refractive_index_at_589_nm": 1.46, "refractive_index_at_589_nm_by_polarisation": {"at 8° from a": 1.45, "nearly perpendicular to the ab plane": 1.46, "along b": 1.47}, "birefringence_at_long_wavelengths": 0.013, "birefringence_at_589_nm": 0.014, "abbe_number": 76, "onset_of_direct_absorption_at_1_per_μm_eV": 5.22, "onset_above_band_gap_eV": 0.44, "onset_of_direct_absorption_at_10_per_μm_eV": 8.08, "direct_absorption_at_589_nm_per_μm": 0, "efficiency_of_an_ideal_solar_cell_0.5_μm_thick_by_direct_absorption_percent": 0.0}, "structure": {"cell": {"a": 12.962, "b": 6.382, "c": 5.445, "beta": 108.35}, "sites": [["Rb", "4i", 0.2752, 0, 0.8253], ["Co", "2a", 0, 0, 0], ["Co", "4h", 0, 0.2551, 0.5], ["F", "4i", 0.0862, 0, 0.4026], ["F", "4i", 0.4024, 0, 0.52], ["F", "8j", 0.0856, 0.2187, 0.8793]], "relaxed_in": "r²SCAN+U (U = 2.3 eV on Co)", "starting_structure": "a calculated one from the Alexandria database"}, "ground_state": {"method": "r²SCAN+U", "program": "dft", "energy_above_hull_meV_per_atom": 59, "magnetic_order": "ferromagnetic", "kind_of_order_is_decided_in_this_method": false}, "notes_on_the_results": {"notes": ["Every transition is moved up by 1.18 eV, which makes the least direct gap 4.91 eV, as in HSE06. The band gap in HSE06 is 4.78 eV, and without a phonon or the flip of a spin nothing is absorbed between the two.", "The transition across r²SCAN+U's least direct gap, at the zone-boundary point k = (0, 0, 0.5), is forbidden or nearly so: its Kane energy 2|p|²/m is under 0.01 eV. No transition at that point up to 3.0 eV higher has a mean Kane energy of 1 eV.", "Direct absorption that is under 1 per μm, but can still matter in a thick piece, begins at the least direct gap of 4.91 eV.", "Some polarisation reaches 1 per μm at 5.05 eV, but from 5.67 to 6.15 eV none does, and only at 6.57 eV do they all. The first polarisation lies at 16° from c and the last nearly perpendicular to the bc plane, 69° apart. In between, the strongest absorption falls back to 0.21 per μm, at 5.75 eV.", "Up to 12 eV, the mean ε₂, smoothed by 0.1 eV, has peaks of 1.5 at 9.7 eV and 1.5 at 10.6 eV.", "A weaker band lies below the main absorption, and the onset at 1 per μm may be either's.", "The remaining notes are on the crystal's structure and ground state.", "The magnetic order is undecided, since the lowest states are too close to rank with confidence."]}, "run_times": {"this_property": ["HSE06 single point with band energies (13 atoms, 30 k-points, bands at 5 k-points, spin-polarised): 64 s on 16 vCPUs (Intel Xeon).", "r²SCAN+U single point with independent-particle optics (13 atoms, 192 k-points, 126 bands, k·p interpolation between the k-points, spin-polarised): 60 s on 16 vCPUs (Intel Xeon).", "r²SCAN+U single point with independent-particle optics (13 atoms, 192 k-points, 1 k-point for the optics, 40 empty bands, spin-polarised): 62 s on 16 vCPUs (Intel Xeon).", "Together these used 50 vCPU-minutes."]}}